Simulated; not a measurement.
{"formula": "SrB2Se4", "space_group": "Cc", "property": "effective masses", "method": {"name": "r²SCAN without spin–orbit coupling or phonons, as the bare bands' conductivity masses, averaged over each edge's carriers at 300 K", "program": "The DFT code and BoltzTraP2 26.3.1", "known_error": "In our tests against HSE06 with spin–orbit coupling, r²SCAN's mean masses were 8% off for the electrons of 12 semiconductors and 13% off for the holes of nine, which were mostly too light."}, "notes": ["A carrier's mass is the harmonic mean over directions.", "The distance to the next band is the least at one k-point, among the states within 0.1 eV of the edge.", "Coordinates of k are in the reciprocal axes of the conventional cell.", "The remaining notes are on the crystal's structure and ground state.", "The gap in r²SCAN is typically 20 to 30% too narrow, by our tests."], "caution": "The crystal's structure or ground state is in some doubt; see the notes after the results.", "values": {"electron_mass_mₑ": 1.2, "electron_masses_by_direction_mₑ": {"at 11° from [10−1]": 0.77, "at 16° from [101]": 1.7, "along b": 1.9}, "electron_density_of_states_mass_mₑ": 1.9, "effective_density_of_conduction_states_at_300_K_per_cm3": 6.7e+19, "conduction_bottom_at": "near k = (0.44, 0, −0.44)", "distance_to_the_next_conduction_band_eV": 0.42, "hole_mass_mₑ": 1.6, "hole_masses_by_direction_mₑ": {"at 9° from [101]": 1.2, "along b": 1.4, "at 5° from [10−1]": 3.6}, "hole_density_of_states_mass_mₑ": 1.7, "effective_density_of_valence_states_at_300_K_per_cm3": 5.7e+19, "valence_top_at": "zone-boundary point k = (0, 1, 0)", "distance_to_the_next_valence_band_eV": 0.19}, "structure": {"cell": {"a": 6.882, "b": 16.039, "c": 6.402, "beta": 110.77}, "sites": [["Sr", "4a", 0, 0.1579, 0], ["B", "4a", 0.0813, 0.4809, 0.8848], ["B", "4a", 0.3051, 0.1376, 0.5591], ["Se", "4a", 0.0969, 0.2232, 0.4978], ["Se", "4a", 0.2732, 0.4929, 0.7064], ["Se", "4a", 0.3168, 0.0556, 0.7849], ["Se", "4a", 0.4714, 0.1403, 0.3676]], "relaxed_in": "r²SCAN", "starting_structure": "a calculated one from the Open Quantum Materials Database"}, "ground_state": {"method": "r²SCAN", "program": "dft", "energy_above_hull_meV_per_atom": 35, "magnetic_order": "none"}, "notes_on_the_results": {"notes": ["The remaining notes are on the crystal's structure and ground state.", "Another structure of this formula, one from our own calculations in space group Cccm, lies 26 meV per atom below the crystal."]}, "run_times": {"this_property": ["r²SCAN single point with band energies, 5 runs (14 atoms, 32 k-points): from 10 s (bands at 53 k-points) to 52 s (bands at 320 k-points) on 16 vCPUs (AMD EPYC), summing to 3.0 min.", "r²SCAN single point with band energies (14 atoms, 32 k-points, bands at 1 k-point): 12 s on 4 vCPUs (AMD EPYC).", "BoltzTraP2, band interpolation and Boltzmann transport (14 atoms, 6 bands, 548 irreducible k-points): 6 s on 4 vCPUs (AMD EPYC).", "Together these used 48 vCPU-minutes."]}}